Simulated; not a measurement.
{"formula": "LiTaO3", "space_group": "Pnma", "property": "relaxed structure and formation energy", "method": {"name": "r²SCAN", "program": "dft", "known_error": "On oxides and halides in our tests, it missed measured formation enthalpies by 0.07 eV per atom and volumes by 1% on average. Its competing phases and elements may have used any of our builds. Put on one zero, their energies agreed within 0.13 meV per atom in nine of ten, but about one magnetic run in fifty ended in another state."}, "notes": ["A learned potential took the relaxation's first steps, and DFT finished it. No distortion of lower symmetry was looked for, except any that an order of spins or orbitals brings, so the crystal may be unstable against one.", "The values with spin–orbit coupling rest on a further run, with no atom moved. All the others leave it out.", "The hull is built from a list of measured and predicted phases of these elements, in the same method. Most of those were relaxed by a learned potential and then loosely by DFT, which in a few left the potential's cell as it was.", "In our tests the cohesive energies of 22 transition metals missed by 0.4 eV per atom on average, and a compound carries its elements' errors in proportion.", "A label such as O1 counts that element's sites, in the structure's order.", "A crystal with this formula and space group has been made, but this one began from another, predicted structure, and needn't have the same arrangement of atoms.", "The formation energy is relative to bcc Li, bcc Ta and O₂ molecules.", "In a wide-gap oxide of Ti, V, Nb, Ta, Mo or W, the gap in r²SCAN is typically 0 to 15% below the measured edge of absorption, by our tests."], "structure": {"cell": {"a": 5.415, "b": 7.533, "c": 5.176}, "sites": [["Li", "4c", 0.0014, 0.25, 0.4992], ["Ta", "4a", 0, 0, 0], ["O", "4c", 0.4681, 0.25, 0.6169], ["O", "8d", 0.1913, 0.559, 0.6855]], "relaxed_in": "r²SCAN", "before_relaxation": {"source": "a calculated one from the Open Quantum Materials Database", "space_group": "Pnma", "cell": {"a": 5.38, "b": 7.485, "c": 5.151}, "sites": [["Li", "4c", 0.0268, 0.25, 0.4972], ["Ta", "4a", 0, 0, 0], ["O", "4c", 0.4574, 0.25, 0.6223], ["O", "8d", 0.1867, 0.5628, 0.6806]]}}, "values": {"formation_energy_eV_per_atom": -2.923, "energy_above_hull_meV_per_atom": 23, "cohesive_energy_eV_per_atom": 6.53, "band_gap_eV": 3.75, "gap_is_direct": false, "least_direct_gap_eV": 3.78, "density_g_per_cm3": 7.42, "volume_Å3_per_atom": 10.56, "magnetic_order": "none", "formation_energy_with_spin_orbit_eV_per_atom": -2.92, "band_gap_with_spin_orbit_eV": 3.67, "least_direct_gap_with_spin_orbit_eV": 3.69, "dimensions_of_bonding": 3, "is_polar": false, "nearest_neighbours_Å": {"Ta–O": 1.98, "Li–O": 2.0}, "neighbours": {"Li": "8 O (3 at 2.00 to 2.02 and 5 at 2.60 to 2.73 Å) [1 more O at 2.95 Å]", "Ta": "6 O (4 at 1.98 and 2 at 1.99 Å) [TaO₆ octahedron]", "O1": "2 Ta at 1.99 Å and 2 Li at 2.00 and 2.60 Å", "O2": "2 Ta at 1.98 Å and 3 Li (1 at 2.02, 1 at 2.72 and 1 at 2.73 Å)"}, "shortest_distances_of_other_pairs_Å": {"Li–Ta": 3.2, "Li–Li": 3.74, "Ta–Ta": 3.75}, "lowest_mixture_of_other_formulas": [{"formula": "LiTa3O8", "space_group": "C2/c", "share_of_atoms": 0.6, "formation_energy_eV_per_atom": -3.04, "structure_is_from": "the Materials Project"}, {"formula": "Li3TaO4", "space_group": "C2/c", "share_of_atoms": 0.4, "formation_energy_eV_per_atom": -2.71, "structure_is_from": "the Materials Project"}], "energy_above_that_mixture_meV_per_atom": -15}, "measured": ["Measured on LiTaO3 (R3c): band gap 4.8 eV (powder, UV-vis diffuse reflectance).", "Measured on LiTaO3 (R3c): band gap 4.64 eV (optical absorption edge).", "Measured on LiTaO3 (R3c): band gap 4.71 eV (UV absorption edge).", "Measured on LiTaO3 (trigonal, R3c): density 7.45 g/cm³ (single crystal, 298 K).", "Measured on LiTaO3 (3m, R3c): density 7.45 g/cm³ (single crystal).", "Measured on LiTaO3 (rhombohedral, R3c): formation enthalpy -1416 kJ/mol, or -2.935 eV/atom (powder, 298 K, oxide melt solution calorimetry with thermochemical cycle).", "Measured on LiTaO3 (rhombohedral, R3c): formation enthalpy -1416 kJ/mol (powder, 298 K, oxide melt solution calorimetry with thermochemical cycle).", "Measured on LiTaO3 (R3c): smallest direct gap 4.9 eV (298 K).", "Measured on LiTaO3 (R3c): volume 10.56 Å³/atom (diffraction).", "Measured on LiTaO3 (R3c): volume 10.57 Å³/atom (293 K, diffraction)."], "notes_on_the_results": {"notes": ["Through its 8 O, Li shares faces with 2 Ta, edges with 4 Li and 4 Ta, and corners with 6 Li and 2 Ta. Through its 6 O, Ta shares faces with 2 Li, edges with 4 Li, and corners with 2 Li and 6 Ta (Ta–O–Ta 142 to 143°).", "The crystal lies 23 meV per atom above another structure of this formula, a measured one (COD 2101846) in space group R3c. That structure has a formation energy of −2.946 eV per atom and 10.5 Å³ per atom, and is listed with 10 atoms in its primitive cell. On its own mesh of k-points, that structure's gap is 4.4 eV in r²SCAN.", "No moments survive from a start with parallel spins.", "The band gap is indirect, from a point near k = (0.1, 0.35, 0.19) to Γ. The least direct gap lies at Γ. Here k is in the reciprocal axes of the conventional cell."]}, "run_times": {"relaxation_and_ground_state": ["The learned potential PET-MAD, first guess at the structure, which DFT may not use (20 atoms): 8 s on 4 vCPUs (Intel Xeon).", "r²SCAN single point, 3 runs (20 atoms): from 9 s (200 k-points) to 16 s (54 k-points, spin-polarised) on 4 vCPUs, summing to 34 s.", "r²SCAN relaxation (20 atoms, 54 k-points, 5 steps): 9 s on 16 vCPUs (Intel Xeon).", "r²SCAN single point with band energies, 2 runs (20 atoms, 54 k-points): 9 s (bands at 73 k-points) and 21 s (bands at 44 k-points) on 16 vCPUs (Intel Xeon).", "r²SCAN single point with band energies (20 atoms, 54 k-points, bands at 15 k-points): 7 s on 4 vCPUs (AMD EPYC).", "r²SCAN+SOC single point with band energies (20 atoms, 36 k-points, bands at 13 k-points): 10 s on 16 vCPUs (Intel Xeon).", "Together these used 16 vCPU-minutes."]}}